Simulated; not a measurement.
{"step": "Cu(dmap)2* → Cu(CH3N(CH3)CH2CH(CH2)O)(dmap)* + H*", "covered_by": "dmap*, 2 in the cell, or 1.1 a nm²", "abbreviations": {"dmap": "1-dimethylamino-2-propoxide, C5H12NO"}, "face": "θ-CuAl₂(001)", "about": "Part of a network of reactions for the thermal atomic layer deposition of CuAl2 on itself. The slab was cut from the crystal at rev-vdW-DF2's lattice (a = 6.044, c = 4.870 Å), and is 7.1 Å thick, with its lowest 55% of atoms held and Al outermost. In rev-vdW-DF2 it had the lowest surface energy of 29 endings of 9 low-index faces that aren't polar, each in its smallest cell, at chemical potentials midway between those of the film's equilibria with its two neighbouring solids. In rev-vdW-DF2's tests of this slab with Cl, CO and an adatom, a finer k-mesh than the energies' moved an energy of adsorption by up to 0.07 eV (5.8%), a wider cell (where the site was the same) by 0.02 eV (1.8%), and more held layers by 0.10 eV (8.0%), where the percentages are of those energies' mean size. The film is taken to be this form of the crystal, though it may grow in another, or be amorphous.", "method": "Plane-wave PAW DFT in our DFT code. rev-vdW-DF2 made the structures and vibrations, from starts that learned potentials proposed, and r²SCAN+rVV10, optB88-vdW and RPBE are single points on those structures. optB88-vdW is close kin to rev-vdW-DF2, so their agreement shows little. RPBE has no dispersion, so it binds large fragments too weakly, to the slab and to each other. A star marks what is adsorbed. Energies are electronic, with no zero-point energy unless they say so. PET-MAD ran with D3 dispersion. The slab is Al80Cu30, with its lowest 60 atoms held, in a cell of 1.83 nm² by 25 Å, with a dipole correction. Its k-mesh is 2×2 shifted for structures and 3×3 for energies, which are extrapolated from a Gaussian smearing of 0.2 eV. Each energy had a search for lower electronic states. rev-vdW-DF2's also tested for a magnet, and the other methods have spin only where it found one. In a bond or a structure the slab's atoms are marked (s) and the layer's (l), and z is from the slab's highest atom under the layer alone. Atoms count as bonded within 1.22 times the sum of their covalent radii plus 0.1 Å, and hollows of different stacking aren't told apart. Wavenumbers are with the slab held still, so by the reduced mass the stretch of a bond to one of its atoms is too low, by up to about half where that atom is much the lighter. The layer is held still too, so the stretch of a heavy atom's bond to one of its light atoms can be several times too low. The layer's copies are spectators, and whatever the equation names is added to them. Every structure has that same count, which stay whole on the slab but are arranged anew, and its energy is taken against the layer alone, as its own search arranged it, which needn't be the lowest way. What is added can squeeze the spectators into the rest of a small cell, which can cost more than on a wide face at this coverage. Only a metal atom that is added, bare or in a complex, may bond to spectators, and not if one of its ligands is their like. Any other bond to one counts as another species, and so as another step. Whether such a layer would form, or last at a process's temperature, isn't tested here. Each reactant and product is at its lowest found, in a cell of its own with the whole layer. But Cu(dmap)2* was sought by landing the free molecule, so a lower form may lie behind a barrier. A path may pass through such a form, and the values still count from the given one.", "the_layer_alone_in_rev-vdW-DF2": {"copies_by_their_bonds": {"N to 1 Al; O to 2 Al": 2}, "it_rebuilds_the_face": "It moves atoms of the slab by up to about 0.8 Å."}, "search": "The learned potential PET-MAD began 18 scans and 40 guesses with the bonds half made, tried tops in 112 further arrangements of the spectators, and refined the lowest. A further search put DFT's top on the clean face among the spectators. DFT tried only the lowest few paths, and a lower one may exist. Moves between sites, of the spectators too, are taken to be faster than the step.", "known_errors": ["Against 15 barriers of small molecules on Ru, Rh, Ir and NiAl, derived from measurements (three are those of functionals that match molecular beams, one of them RPBE), the mean absolute error was 0.41 eV (46% of the mean size) in rev-vdW-DF2, 0.50 (55%) in r²SCAN+rVV10, 0.35 (39%) in optB88-vdW and 0.16 (18%) in RPBE. On average rev-vdW-DF2 put the 7 from the gas 0.56 eV (77%) too low, the 5 splittings on the surface 0.29 eV (31%) too low and the 3 recombinations 0.28 eV (22%) too high. In rev-vdW-DF2, 29 differences between them of over 0.2 eV (0.87 on average) were 58% off, and 86% had the right sign. So rev-vdW-DF2 missed our pass mark (0.2 eV and 25%, with differences under 50% off and 85% right in sign). RPBE met it. Trends between faces are barely tested. No measured case had a halogen, a precursor or a large ligand, or was on Mo or a silicide.", "In all 26 whole reactions that were checked against tabulated enthalpies (of metal halides, carbonyls and RuO₄), all four methods put the way from the gaseous precursor to the film too far uphill, by a mean 1.6 to 1.9 eV a molecule (47% to 57% of the mean size). Their spread doesn't show this error, and how it's shared among the steps is unknown.", "That check is of clean faces. Among spectators only two values were checked, water's binding among O on Ru and CO's barrier to burning among O on Rh (with 0.44 of a layer, against the measured 0.5), and the mean absolute error was 0.18 eV (20% of the mean size) in rev-vdW-DF2, 0.33 (37%) in r²SCAN+rVV10, 0.18 (21%) in optB88-vdW and 0.27 (30%) in RPBE. These are too few for a pass.", "A lower arrangement may exist. A fragment that is no step's reactant has seldom had such a start.", "Of 161 random states and tops on covered faces, a search twice as long from another seed found one lower by over 0.1 eV for 29 (18%), by 1.12 eV at most, and only a higher one for 25. It found one for 1 of the 2 that had none.", "In 14 random cases with no spin in the narrower cells, VASP's r²SCAN+rVV10 gave the saddles' heights over their two ends within 0.008 eV of this program's on average (1.0% of their mean size), and 0.04 eV at worst."], "outcome": "The top is a saddle that was converged on DFT's forces, with a negative curvature along its mode. DFT relaxations from its two sides gave the structures before and after it. Those could stop at 0.05 eV/Å, so either may be a shelf and no true minimum.", "top_above_the_reactants_eV": {"covered": {"rev-vdW-DF2": 1.75, "r²SCAN+rVV10": 1.86, "optB88-vdW": 1.8, "RPBE": 1.9, "range": "0.15 eV, 8% of their mean size (0.11 eV without RPBE)"}, "clean": {"rev-vdW-DF2": 1.85, "r²SCAN+rVV10": 1.95, "optB88-vdW": 1.85, "RPBE": 1.78}}, "top_above_the_free_molecule_eV": {"covered": {"rev-vdW-DF2": -2.54, "r²SCAN+rVV10": -2.42, "optB88-vdW": -2.87, "RPBE": 0.17, "range": "3.04 eV, 152% of their mean size (0.45 eV without RPBE)", "signs": "differ, but only by RPBE's"}, "clean": {"rev-vdW-DF2": -2.99, "r²SCAN+rVV10": -3.1, "optB88-vdW": -3.16, "RPBE": -0.86}}, "rise_of_the_top_from_the_clean_face_eV": {"rev-vdW-DF2": 0.45, "r²SCAN+rVV10": 0.68, "optB88-vdW": 0.29, "RPBE": 1.03, "range": "0.74 eV, 121% of their mean size (0.39 eV without RPBE)", "signs": "agree"}, "entrance": "PET-MAD pressed the molecule through the layer onto the slab and lifted it off in several ways, and DFT relaxed only the highest point of the lowest one or two, with the height of its centre held and springs that keep its bonds from stretching far, which can raise it. A point whose layer then moved by over 0.8 Å is passed over, so the easiest way in may be lower. It lay 4.5 Å from the slab, and at -0.28 eV against the free molecule in rev-vdW-DF2. So no clear barrier over the gas was seen, but the potential may hide one further in. The layer moved by up to 0.4 Å in that relaxation, so a point further in may lie higher.", "rates": {"about": "By transition-state theory, at kT/h over the highest in free energy of the top and the two sides, with no tunnelling, diffusion or count of equivalent paths. Where two fragments meet, a constant is per site, and is to be multiplied by both coverages. The adsorbate's atoms vibrate harmonically on a rigid slab, with imaginary modes and those under 50 cm⁻¹ raised to that, which understates the entropy of what is loosely bound. They leave out the layer's own vibrations and the entropy of its arrangements. The products apart have no energy here, so no rise to them is counted.", "°C": [200, 300, 400], "forward": {"rev-vdW-DF2_zero_point_change_to_the_top_eV": -0.22, "rev-vdW-DF2_prefactor_over_the_top_at_300_°C_per_s": "3.6e+12", "log10_rate_constant_per_s": {"rev-vdW-DF2": [-3.8, -0.9, 1.1], "r²SCAN+rVV10": [-5.0, -1.9, 0.3], "optB88-vdW": [-4.4, -1.4, 0.8], "RPBE": [-5.4, -2.2, 0.0], "range": [1.6, 1.3, 1.1], "range_without_RPBE": [1.2, 1.0, 0.8]}}, "from_the_gas": {"about": "Of an ideal gas that is trapped at every collision, and then either leaves or takes this step, on 15 sites a nm². It assumes a free way to where the path begins, which may be a ready hole in the layer, so the real chance may be orders of magnitude lower.", "collisions_per_site_and_s_at_10_Pa": [4900.0, 4500.0, 4100.0], "log10_chance_per_collision_if_the_way_in_is_free": {"rev-vdW-DF2": [0.0, 0.0, 0.0], "r²SCAN+rVV10": [0.0, 0.0, 0.0], "optB88-vdW": [0.0, 0.0, 0.0], "RPBE": [-7.4, -7.3, -7.2], "range": [7.4, 7.3, 7.2], "range_without_RPBE": [0.0, 0.0, 0.0]}}}, "in_rev-vdW-DF2": {"apart": {"Cu(dmap)2*": "Cu to 3 Al; O to 1 Al (×2); N to 1 Al"}, "along_the_path": {"before": {"eV_against_the_top_on_the_structures_mesh": -1.72, "parting_C21–H24_Å": 1.1, "bonded": "Cu to 3 Al; O to 1 Al (×2); N to 1 Al"}, "top": {"eV_against_the_top_on_the_structures_mesh": 0.0, "parting_C21–H24_Å": 1.58, "bonded": "Cu to 3 Al; O to 1 Al (×2); N to 1 Al; C to 1 Al; H to 1 Al"}, "after": {"eV_against_the_top_on_the_structures_mesh": -1.32, "parting_C21–H24_Å": 2.84, "bonded": "Cu to 3 Al; O to 1 Al (×2); N to 1 Al; C to 1 Al; H to 2 Al"}}, "at_the_top": {"bonds_to_the_slab_Å": {"Cu1–Al(s)": [2.38, 2.57, 2.74], "O8–Al(s)": [1.83], "N12–Al(s)": [2.28], "C21–Al(s)": [2.42], "H24–Al(s)": [2.02], "O27–Al(s)": [1.82]}, "own_bonds_Å": {"C2–C6": 1.53, "Cu1–O8": 2.17, "C6–O8": 1.41, "C6–C9": 1.54, "C9–N12": 1.49, "N12–C13": 1.48, "N12–C17": 1.48, "C21–C25": 1.52, "C25–O27": 1.42, "C25–C28": 1.53, "Cu1–N31": 2.23, "C28–N31": 1.49, "N31–C32": 1.47, "N31–C36": 1.47}, "bader_charge_e": -3.03, "bader_charges_e": {"Cu1": -0.34, "C2": 0.03, "C6": 0.56, "O8": -1.33, "C9": 0.27, "N12": -1.07, "C13": 0.28, "C17": 0.27, "C21": -0.37, "C25": 0.51, "O27": -1.3, "C28": 0.3, "N31": -0.94, "C32": 0.29, "C36": 0.32}, "work_function_eV": {"the_layer_alone": 2.5, "with_it": 2.02}, "wavenumbers_cm-1": "1303i 67 69 71 82 92 100 105 111 133 138 154 161 175 184 193 211 212 230 233 259 269 270 287 303 325 341 359 372 400 419 447 458 469 473 497 501 563 584 617 769 810 823 861 883 899 917 938 967 979 980 1003 1015 1031 1049 1056 1070 1084 1085 1100 1102 1132 1148 1152 1157 1176 1208 1222 1249 1260 1279 1289 1312 1326 1333 1342 1362 1376 1384 1385 1400 1404 1408 1419 1421 1422 1428 1428 1431 1432 1440 1447 1448 1462 2750 2835 2852 2860 2860 2867 2870 2882 2882 2937 2942 2956 2960 2964 2974 2977 2987 2997 3011 3017 3019 3041 3068", "to_the_nearest_spectators_Å": ["C21–H(l) 2.68", "Cu1–H(l) 2.96"], "structure_Å": "Cu1 0.00 0.00 1.49; C2 2.66 -0.69 4.14; H3 1.79 -1.17 4.60; H4 3.53 -0.86 4.80; H5 2.47 0.39 4.08; C6 2.92 -1.28 2.76; H7 3.93 -0.97 2.43; O8 1.99 -0.78 1.82; C9 2.88 -2.81 2.88; H10 2.98 -3.10 3.95; H11 1.88 -3.15 2.54; N12 3.91 -3.58 2.13; C13 3.77 -4.99 2.55; H14 3.94 -5.08 3.64; H15 4.51 -5.61 2.01; H16 2.76 -5.36 2.30; C17 5.28 -3.16 2.52; H18 5.49 -2.15 2.15; H19 6.00 -3.84 2.04; H20 5.39 -3.19 3.62; C21 -2.89 -3.26 2.02; H22 -3.94 -3.08 2.31; H23 -2.47 -4.06 2.67; H24 -2.19 -4.01 0.82; C25 -2.08 -1.98 2.07; H26 -2.63 -1.24 1.44; O27 -0.78 -2.16 1.53; C28 -1.89 -1.33 3.44; H29 -1.17 -1.93 4.02; H30 -2.85 -1.28 4.00; N31 -1.32 0.04 3.29; C32 -2.39 1.01 2.95; H33 -1.93 1.99 2.76; H34 -3.12 1.09 3.79; H35 -2.92 0.71 2.04; C36 -0.70 0.49 4.54; H37 -1.45 0.56 5.35; H38 0.07 -0.22 4.85; H39 -0.25 1.48 4.40; Al(s) 0.86 2.03 -0.14; Al(s) -1.11 0.20 -0.60; Al(s) 1.91 -0.83 -0.01; Al(s) 3.69 -3.22 -0.11; Al(s) -3.82 -3.39 -0.21; Al(s) -1.55 -5.34 -0.57; Al(s) -0.68 -2.79 -0.18; H(l) -4.66 -5.26 2.19; H(l) 1.79 2.08 2.61"}}, "notes": ["Cu(dmap)2* is bound differently on the clean face (Cu to 4 Al and 1 Cu; O to 1 Al; N to 1 Al; O to 2 Al), so the two faces' values are of unlike states.", "The two faces' tops are bound in unlike ways, so their difference includes a change of path."], "doubts": ["Some of these results are doubtful; see the notes after them."], "notes_on_the_results": {"doubts": ["Cu(dmap)2*, with the layer, moves an atom of the slab by about 0.76 Å, so it doesn't simply lie on the face as that was cut.", "Cu(dmap)2* on the clean face is 0.27 eV higher in rev-vdW-DF2 in the lowest pose found with no bond past the usual limit.", "The top, with the layer, moves an atom of the slab by about 0.84 Å, so it doesn't simply lie on the face as that was cut."]}, "run_times": ["a search for a fragment's layers with the learned potential PET-MAD (300 atoms): 11,188 s on 16 vCPUs (AMD EPYC).", "anneals by molecular dynamics, and relaxations with a learned potential, and not DFT (148 atoms): 99 s on one shared H100.", "relaxations with a learned potential, and not DFT (148 atoms): 2 s on one shared H100.", "rev-vdW-DF2 relaxation of a slab in our DFT code, 5 runs (148 atoms): 254 to 507 s each on 16 vCPUs (AMD EPYC).", "rev-vdW-DF2 single point on a slab in our DFT code, with a search for lower electronic states, 4 runs (148 to 187 atoms): 111 to 412 s each on 16 vCPUs (AMD EPYC, Intel Xeon).", "a search for a fragment's poses with the learned potential PET-MAD (149 atoms): 1,717 s on 16 vCPUs (AMD EPYC).", "a search for a step's saddles with the learned potential PET-MAD, 3 runs (149 to 187 atoms): 1,139 to 3,324 s each on 16 vCPUs (AMD EPYC, Intel Xeon).", "a search for a fragment's poses among spectators with the learned potential PET-MAD (187 atoms): 2,878 s on 16 vCPUs (Intel Xeon).", "rev-vdW-DF2 search for a saddle and its ends in our DFT code, with the learned potential PET-MAD choosing the steps, 2 runs (187 atoms): 1,228 to 1,300 s each on 16 vCPUs (AMD EPYC, Intel Xeon).", "r²SCAN+rVV10 single point on a slab in our DFT code, with a search for lower electronic states, 2 runs (148 to 187 atoms): 509 to 528 s each on 16 vCPUs (Intel Xeon).", "optB88-vdW single point on a slab in our DFT code, with a search for lower electronic states, 2 runs (148 to 187 atoms): 293 to 352 s each on 16 vCPUs (Intel Xeon).", "RPBE single point on a slab in our DFT code, with a search for lower electronic states, 2 runs (148 to 187 atoms): 82 to 221 s each on 16 vCPUs (Intel Xeon).", "rev-vdW-DF2 force constants of an adsorbate by finite differences in our DFT code, 7 runs (187 atoms): 743 to 1,367 s each on 16 vCPUs (AMD EPYC, Intel Xeon)."]}